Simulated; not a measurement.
{"formula": "Tl6SeS2", "space_group": "P31m", "property": "relaxed structure and formation energy", "method": {"name": "r²SCAN+rVV10", "program": "our DFT code", "known_error": "On layered crystals in our tests, it missed measured formation enthalpies by 0.08 eV per atom and volumes by 1.9% on average. Its competing phases and elements may have used any of our builds. Put on one zero, their energies agreed within 0.13 meV per atom in nine of ten, but about one magnetic run in fifty ended in another state."}, "notes": ["The values with spin–orbit coupling rest on a further run, with no atom moved. All the others leave it out. In our tests on six compounds, our DFT code and VASP differed by 0.01 eV per atom on average in the coupling's effect on the formation energy.", "The hull is built from a list of measured and predicted phases of these elements, in the same method. Most of those were relaxed by a learned potential and then loosely by DFT, which in a few left the potential's cell as it was.", "Without spin–orbit coupling, which lowers free atoms of Tl, Pb, Bi and Po, the cohesive energy is too high.", "A label such as Tl1 counts that element's sites, in the structure's order.", "The formation energy is relative to hcp Tl, trigonal Se and orthorhombic S₈.", "The gap in r²SCAN+rVV10 is typically 20 to 30% too narrow, by our tests.", "With spin–orbit coupling a gap in r²SCAN+rVV10 is usually too narrow, so it needn't be nearer the real one than the gap without."], "caution": "Some of these results are doubtful; see the notes after them.", "structure": {"cell": {"a": 7.103, "c": 6.068}, "sites": [["Tl", "3c", 0.2884, 0, 0], ["Tl", "3c", 0.6056, 0, 0.451], ["Se", "1a", 0, 0, 0.6058], ["S", "2b", "1/3", "2/3", 0.7739]], "relaxed_in": "r²SCAN+rVV10", "before_relaxation": {"source": "a calculated one, made by putting other elements into a structure from the Materials Project or the Crystallography Open Database and relaxing it with the learned potential PET-OMat", "space_group": "P31m", "cell": {"a": 7.419, "c": 6.451}, "sites": [["Tl", "3c", 0.3349, 0, 0], ["Tl", "3c", 0.6459, 0, 0.4785], ["Se", "1a", 0, 0, 0.7171], ["S", "2b", "1/3", "2/3", 0.749]]}}, "values": {"formation_energy_eV_per_atom": -0.423, "energy_above_hull_meV_per_atom": 0, "cohesive_energy_eV_per_atom": 2.98, "band_gap_eV": 1.24, "gap_is_direct": false, "least_direct_gap_eV": 1.39, "density_g_per_cm3": 8.58, "volume_Å3_per_atom": 29.46, "magnetic_order": "none", "formation_energy_with_spin_orbit_eV_per_atom": -0.355, "band_gap_with_spin_orbit_eV": 1.08, "least_direct_gap_with_spin_orbit_eV": 1.19, "dimensions_of_bonding": 2, "is_polar": true, "nearest_neighbours_Å": {"Tl–S": 2.89, "Tl–Se": 2.95}, "neighbours": {"Tl1": "2 S at 2.89 Å, 1 Se at 3.15 Å and 5 Tl (3 at 3.55 and 2 at 3.71 Å)", "Tl2": "2 S at 2.93 Å, 1 Se at 2.95 Å and 7 Tl (1 at 3.55, 2 at 3.71 and 4 at 3.78 Å)", "Se": "6 Tl (3 at 2.95 and 3 at 3.15 Å) [SeTl₆ octahedron, angles 69 to 110°]", "S": "6 Tl (3 at 2.89 and 3 at 2.93 Å) [STl₆ octahedron, angles 80 to 99°]"}, "lowest_mixture_of_other_formulas": [{"formula": "Tl2S", "space_group": "P3", "share_of_atoms": 0.667, "formation_energy_eV_per_atom": -0.418, "structure_is_from": "the Materials Project"}, {"formula": "Tl2Se", "space_group": "P3", "share_of_atoms": 0.333, "formation_energy_eV_per_atom": -0.424, "structure_is_by_analogy": true}], "energy_above_that_mixture_meV_per_atom": -3}, "notes_on_the_results": {"notes": ["DFT reaches this structure both by itself and after a learned potential has taken the relaxation's first steps. No distortion of lower symmetry was looked for, except any that an order of spins or orbitals brings, so the crystal may be unstable against one.", "The crystal's relaxation moved far from the starting structure.", "Through its 1 Se and 2 S, each Tl shares edges with 3 Tl, and corners with 9 Tl (Tl–Se/S–Tl 69 to 166°).", "The strongest bonds, judged by their lengths, form layers, and the shortest contact between those is Tl–Tl at 3.55 Å.", "Another structure of this formula, one from Alexandria in space group C2/m, lies 19 meV per atom above the crystal.", "No moments survive from a start with parallel spins.", "The band gap is indirect, from a point near k = (0, 0, 0.22) to a point near k = (0.57, −0.15, 0.15). The least direct gap lies at L. Here k is in the reciprocal axes of the conventional cell."]}, "run_times": {"relaxation_and_ground_state": ["Our DFT code, r²SCAN+rVV10 single point, 3 runs (9 atoms): from 6 s (36 k-points) to 14 s (4×4×4 k-mesh, spin-polarised) on 4 vCPUs, summing to 32 s.", "Our DFT code, r²SCAN+rVV10 relaxation, 4 runs (9 atoms): from 12 s (150 k-points, 2 steps) to 26 s (4×4×4 k-mesh, 5 steps) on 4 vCPUs, summing to 79 s.", "Our DFT code, r²SCAN+rVV10 single point with band energies, 5 runs (9 atoms, 4×4×4 k-mesh): from 10 s (bands at 21 k-points) to 30 s (bands at 69 k-points) on 4 vCPUs (Intel Xeon), summing to 1.9 min.", "Our DFT code, r²SCAN+rVV10+SOC single point with band energies (9 atoms, 36 k-points, bands at 10 k-points): 51 s on 4 vCPUs (Intel Xeon Platinum 8259CL).", "Our DFT code, r²SCAN+rVV10+SOC single point with band energies (9 atoms, 36 k-points, with a search for the band edges over many further k-points): 10 s on 16 vCPUs (Intel Xeon).", "Together these used 21 vCPU-minutes."]}}